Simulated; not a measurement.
{"formula": "Zr3NiPt2Ga2Al", "space_group": "Amm2", "property": "plasma frequency and Fermi velocity", "method": {"name": "r²SCAN", "program": "The DFT code and BoltzTraP2 26.3.1", "known_error": "In our tests on 28 metals, its plasma frequencies missed the measured ones by 13% in the median and were mostly too high, most of all in the magnets Fe and FeSn, at 1.7 and 2.6 times the measured."}, "notes": ["BoltzTraP2 interpolated the bands from 580 irreducible k-points. The sums over the Fermi surface are at 300 K, without spin–orbit coupling. The plasma frequency is Drude's, unscreened. All electrons are taken to have one mean free path λ, which isn't calculated. Correlations that make electrons heavier are left out."], "caution": "Some of these results are doubtful; see the notes after them.", "values": {"plasma_frequency_eV": 3.18, "rms_fermi_velocity_1e5_m_per_s": 5.46, "resistivity_times_mean_free_path_1e-16_ohm_m2": 27.1, "lowest_plasma_frequency_eV": 0.8, "highest_plasma_frequency_eV": 5.37, "resistivity_times_mean_free_path_along_best_axis_1e-16_ohm_m2": 9.53, "resistivity_times_mean_free_path_along_worst_axis_1e-16_ohm_m2": 410}, "structure": {"cell": {"a": 3.543, "b": 12.282, "c": 7.027}, "sites": [["Zr", "2a", 0, 0, 0], ["Zr", "4d", 0, 0.1987, 0.4113], ["Ni", "2a", 0, 0, 0.6078], ["Pt", "4e", 0.5, 0.1641, 0.1112], ["Ga", "4e", 0.5, 0.1249, 0.7295], ["Al", "2b", 0.5, 0, 0.3634]], "relaxed_in": "r²SCAN", "starting_structure": "a calculated one from the Open Quantum Materials Database"}, "ground_state": {"method": "r²SCAN", "program": "dft", "energy_above_hull_meV_per_atom": 9, "magnetic_order": "none"}, "notes_on_the_results": {"notes": ["The plasma frequency is 5.37 eV along a, 0.90 along b and 0.80 along c, with a root mean square of 3.18. On their own k-mesh, these sums have 0.22 states per eV and atom at the Fermi level.", "The resistivity times λ is 9.53 × 10⁻¹⁶ Ω m² along a, 307 along b and 410 along c, with a harmonic mean of 27.1.", "Its free electrons move almost only along one direction. Such a metal often opens a gap by a Peierls distortion, which needs a larger cell or less symmetry than the relaxation allows."]}, "run_times": {"this_property": ["r²SCAN single point with band energies (9 atoms, 288 k-points, bands at 92 k-points): 31 s on 4 vCPUs (AMD EPYC).", "r²SCAN single point with band energies, 4 runs (9 atoms, 288 k-points): from 17 s (bands at 228 k-points) to 26 s (bands at 320 k-points) on 16 vCPUs (AMD EPYC), summing to 90 s.", "BoltzTraP2, band interpolation and Boltzmann transport, 3 runs (9 atoms, 6 bands): from 5 s (228 irreducible k-points) to 7 s (580 irreducible k-points) on 4 vCPUs (AMD EPYC), summing to 18 s.", "Together these used 27 vCPU-minutes."]}}